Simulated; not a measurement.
{"formula": "Hf", "space_group": "R-3m", "property": "electric field gradients and quadrupole couplings", "method": {"name": "r²SCAN", "program": "dft", "known_error": "In our tests on 74 crystals, 83 quadrupole couplings of various elements lay typically 10% from the measured ones, and within 25% four times in five, though small ones can be far off."}, "notes": ["The gradients are for atoms at rest. Vzz is the tensor's principal value of largest size. A coupling is the size of eQVzz/h, for the isotope's tabulated quadrupole moment Q (Stone, IAEA, INDC(NDS)-0833, 2021). A site's number counts its element's sites in the structure's order.", "Spin–orbit coupling is left out, which can move the gradients at and beside Hf. In our tests it moved some heavy elements' by next to nothing, and Bi's in Bi₂Se₃ by over half."], "values": {"sites": {"Hf1": {"Vzz_1e21_V_per_m2": 7.69, "asymmetry": 0.0, "Vzz_axis": "along c", "isotope": "177Hf", "quadrupole_coupling_size_MHz": 627, "highest_NQR_line_MHz": 134}, "Hf2": {"Vzz_1e21_V_per_m2": 7.21, "asymmetry": 0.0, "Vzz_axis": "along c", "isotope": "177Hf", "quadrupole_coupling_size_MHz": 588, "highest_NQR_line_MHz": 126}}}, "structure": {"cell": {"a": 3.19, "c": 22.916}, "sites": [["Hf", "3a", 0, 0, 0], ["Hf", "6c", 0, 0, 0.2226]], "relaxed_in": "r²SCAN", "starting_structure": "a calculated one from the Open Quantum Materials Database"}, "ground_state": {"method": "r²SCAN", "program": "dft", "energy_above_hull_meV_per_atom": 35, "magnetic_order": "none"}, "notes_on_the_results": {"notes": ["The remaining notes are on the crystal's structure and ground state.", "Another structure of this formula, a measured one (COD 1539076) in space group P6_3/mmc, lies 35 meV per atom below the crystal."]}, "run_times": {"this_property": ["r²SCAN single point with electric field gradients (3 atoms, 17,150 k-points): 33 s on 16 vCPUs (Intel Xeon).", "r²SCAN single point with electric field gradients (3 atoms, 8,000 k-points): 1.7 min on 4 vCPUs (Intel Xeon).", "Together these used 16 vCPU-minutes."]}}